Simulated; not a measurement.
{"formula": "Cs2Na2IrO4", "space_group": "C2/m", "property": "dielectric response", "method": {"name": "r²SCAN finite displacements for the vibrations and the Born charges, by forces and Berry phases, and HSE06 perturbation theory for the electronic permittivity, at 0 K, in its magnetic order and averaged over that order's domains", "program": "dft", "known_error": "In our tests of this method on magnetic insulators in which HSE06 gave a value, most of them with a U, the electronic permittivity was typically 5% from the measured one (12 crystals, whose mean errors reached 10%), and the static one typically 7% (15, many measured at room temperature, whose mean errors reached 21%), but no tested crystal had a moment on a 4d or 5d metal."}, "notes": ["Perturbation theory here doesn't take r²SCAN with spin, so the electronic permittivity is HSE06's, on the same structure.", "The indices and the reflectance, at normal incidence, hold well below the gap and above the vibrations, and the polarisability is by Clausius and Mossotti's relation. A single permittivity is a mean over directions, and the single index and the reflectance follow from the mean electronic permittivity. The principal indices are listed lowest first, and the birefringence is their spread.", "Tensors have x along a and y in the plane of a and b, and a Born tensor is that of the atom at its site's listed position, with a row for each direction of the field. An element's sites are numbered in the structure's order.", "The listed frequencies are harmonic, at Γ and transverse, with each degenerate set given once. Stability away from Γ wasn't calculated.", "The values leave out spin–orbit coupling.", "The remaining notes are on the crystal's structure and ground state.", "With spin–orbit coupling a gap in r²SCAN is usually too narrow, so it needn't be nearer the real one than the gap without.", "The magnetic orders were compared without spin–orbit coupling, which is strong on Ir, and can change which is lowest.", "r²SCAN can choose the wrong magnetic order, or give one to a crystal that really has none."], "caution": "Some of these results are doubtful; see the notes after them.", "structure": {"cell": {"a": 11.974, "b": 5.915, "c": 9.6, "beta": 104.26}, "sites": [["Cs", "4i", 0.1636, 0, 0.3628], ["Cs", "4i", 0.1734, 0, 0.7432], ["Na", "4i", 0.2839, 0, 0.0749], ["Na", "4i", 0.4757, 0, 0.8439], ["Ir", "2a", 0, 0, 0], ["Ir", "2d", 0, 0.5, 0.5], ["O", "4i", 0.3759, 0, 0.5932], ["O", "4i", 0.3947, 0, 0.3128], ["O", "8j", 0.1166, 0.2289, 0.0293]], "relaxed_in": "r²SCAN", "starting_structure": "a calculated one from the Materials Project"}, "values": {"static_permittivity": 9.72, "electronic_permittivity": 3.58, "ionic_permittivity": 6.14, "refractive_index": 1.89, "principal_refractive_indices": [1.832, 1.853, 1.991], "birefringence": 0.159, "reflectance_below_the_gap": 0.095, "electronic_polarisability_Å3_per_formula_unit": 18.2, "static_permittivity_tensor": [[9.91, 0, 0.42], [0, 9.77, 0], [0.42, 0, 9.48]], "electronic_permittivity_tensor": [[3.94, 0, 0.11], [0, 3.43, 0], [0.11, 0, 3.38]], "born_charges_e": [{"site": "Cs1", "mean": 1.33, "tensor": [[1.51, 0, 0.34], [0, 1.34, 0], [0.2, 0, 1.12]]}, {"site": "Cs2", "mean": 1.48, "tensor": [[1.58, 0, -0.21], [0, 1.53, 0], [-0.15, 0, 1.31]]}, {"site": "Na1", "mean": 1.28, "tensor": [[1.45, 0, 0], [0, 1.07, 0], [0.14, 0, 1.32]]}, {"site": "Na2", "mean": 1.07, "tensor": [[0.58, 0, -0.15], [0, 1.35, 0], [-0.16, 0, 1.29]]}, {"site": "Ir1", "mean": 2.52, "tensor": [[3.79, 0, 0.93], [0, 4.41, 0], [1.09, 0, -0.65]]}, {"site": "Ir2", "mean": 2.37, "tensor": [[4.57, 0, 0.27], [0, -1.16, 0], [0.14, 0, 3.68]]}, {"site": "O1", "mean": -1.94, "tensor": [[-3.19, 0, 0.76], [0, -1.18, 0], [0.66, 0, -1.45]]}, {"site": "O2", "mean": -1.87, "tensor": [[-1.86, 0, -0.96], [0, -1.2, 0], [-0.75, 0, -2.54]]}, {"site": "O3", "mean": -1.9, "tensor": [[-2.13, -0.9, -0.19], [-1.09, -2.27, -0.24], [-0.28, -0.23, -1.29]]}], "infrared_active_frequencies_cm-1": [55, 63, 69, 70, 75, 84, 92, 104, 107, 143, 156, 178, 179, 192, 195, 203, 250, 250, 270, 338, 345, 360, 371, 567, 574, 604, 619], "permittivity_that_each_adds": [0.05, 0.52, 0.12, 0.15, 0.86, 0.97, 0.29, 0.26, 0.16, 0.09, 0.24, 0.09, 0.14, 0.01, 0.14, 0.01, 0.15, 0.32, 0.48, 0.14, 0.09, 0.13, 0.03, 0.17, 0.21, 0.14, 0.2], "other_optical_frequencies_cm-1": [37, 45, 62, 74, 86, 101, 116, 126, 129, 142, 173, 175, 197, 203, 206, 234, 241, 247, 399, 424, 588, 604, 700, 718], "highest_polar_longitudinal_frequency_cm-1": 691}, "ground_state": {"method": "r²SCAN", "program": "dft", "energy_above_hull_meV_per_atom": 4, "magnetic_order": "antiferromagnetic"}, "notes_on_the_results": {"notes": ["Of the 6.14 that the ions add to the mean permittivity, 0.97 comes from the vibration at 84 cm⁻¹ (kinetic energy 60% Ir and 31% Cs), 0.86 from that at 75 cm⁻¹ (48% Cs, 34% Ir and 11% O) and 0.52 from that at 63 cm⁻¹ (47% Ir, 32% Cs and 14% O). The polar vibrations' mean frequency, weighted by what each adds and taken over inverse squares, is 101 cm⁻¹.", "The lowest optical vibration's kinetic energy is 89% Cs, and the highest one's 100% O.", "Where the gap without exact exchange is narrow or closed, as it is here, HSE06's electronic permittivity can be far off.", "The structure's symmetry forbids piezoelectricity.", "For comparison, the crystal was relaxed again and calculated wholly in PBEsol, with a U of 2.5 eV on Ir. Its volume there is 1.6% smaller, and its space group is P-1. Its gap on the k-mesh is then 0.78 eV. That gives a mean electronic permittivity of 4.24 and a static one of 11.1, with the lowest vibration at 35 cm⁻¹. That relaxation, and any run in PBEsol with phonons or Berry phases, count in this record's times, but not in its values.", "The remaining notes are on the crystal's structure and ground state.", "The ground state's band edges weren't searched for again with spin–orbit coupling, so its gap with that may be too wide.", "Without a U, the gap in r²SCAN of a compound with moments on an open d shell can be several times too narrow."]}, "run_times": {"this_property": ["r²SCAN finite-difference Γ-point phonons with their ground state (36 atoms, 45 k-points, spin-polarised): 36 min on 16 vCPUs (AMD EPYC).", "r²SCAN single point with Berry-phase polarisation, 55 runs (36 atoms, 96 k-points, spin-polarised): 40 s to 2.7 min each on 16 vCPUs (AMD EPYC), summing to 2.0 h.", "HSE06 single point (36 atoms, 12 k-points, spin-polarised): 71 s on 16 vCPUs (AMD EPYC).", "HSE06 DFPT permittivity and Born charges with their ground state (36 atoms, 12 k-points, further k-points of its own for the field's response, spin-polarised): 13 min on 32 vCPUs (AMD EPYC).", "PBEsol+U single point, 4 runs (36 atoms, spin-polarised): from 11 s (18 k-points) to 41 s (96 k-points) on 16 vCPUs (AMD EPYC), summing to 99 s.", "PBEsol+U search for the lowest filling of the orbitals (36 atoms, 8 k-points, spin-polarised, light settings): 35 s on 4 vCPUs (AMD EPYC).", "PBEsol+U relaxation (36 atoms, 36 k-points, spin-polarised, 9 steps): 68 s on 16 vCPUs (AMD EPYC).", "PBEsol+U single point with band energies, 2 runs (36 atoms, 72 k-points, spin-polarised): 32 s (bands at 7 k-points) and 1.9 min (bands at 147 k-points) on 16 vCPUs (AMD EPYC).", "PBEsol+U DFPT Γ-point phonons, permittivity and Born charges with their ground state (36 atoms, 72 k-points, further k-points of its own for the field's response, spin-polarised): 24 min on 16 vCPUs (AMD EPYC).", "Together these used 56 vCPU-hours."]}}